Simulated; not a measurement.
{"formula": "C24H24N4O4Si", "space_group": "P-1", "property": "refractive index and optical absorption", "method": {"name": "r²SCAN+rVV10 by independent particles, moved to HSE06's gap, without excitons, local fields, phonons or spin–orbit coupling", "program": "dft", "known_error": "In our tests on three crystals of molecules or rare-gas atoms the refractive index was 6 to 9% too high, partly because their relaxed cells are denser than the measured ones."}, "notes": ["Local fields, which are strong in a molecule or a molecular ion, would lower the index most along its bonds, and can halve the birefringence, though they hardly changed a carbonate's.", "The onsets rest on HSE06's gap, which is too narrow in such crystals, and leave out excitons, which lower a real edge and so take back much of that error, or reverse it. In our two tests, that gap lay 0.3 and 0.4 eV above the measured edge of absorption.", "Coordinates of k are in the reciprocal axes of the conventional cell.", "The remaining notes are on the crystal's structure and ground state.", "In a crystal of molecules, the gap in r²SCAN+rVV10 was typically 35 to 45% narrower than by G₀W₀ in our tests."], "values": {"refractive_index_at_long_wavelengths": 1.75, "electronic_permittivity": 3.05, "refractive_index_at_589_nm": 1.79, "refractive_index_at_589_nm_by_polarisation": {"at 11° from a": 1.61, "at 23° from b": 1.84, "at 24° from c": 1.92}, "birefringence_at_long_wavelengths": 0.264, "birefringence_at_589_nm": 0.319, "abbe_number": 21, "onset_of_direct_absorption_at_1_per_μm_eV": 4.07, "onset_above_band_gap_eV": 0.01, "onset_of_direct_absorption_at_10_per_μm_eV": 4.1, "direct_absorption_at_589_nm_per_μm": 0, "efficiency_of_an_ideal_solar_cell_0.5_μm_thick_by_direct_absorption_percent": 0.0}, "structure": {"cell": {"a": 7.572, "b": 8.728, "c": 8.982, "alpha": 80.79, "beta": 90.78, "gamma": 66.68}, "sites": [["N", "2i", 0.0254, 0.1887, 0.0406], ["N", "2i", 0.2313, 0.9439, 0.8942], ["H", "2i", 0.165, 0.0624, 0.3744], ["H", "2i", 0.1691, 0.3466, 0.3697], ["H", "2i", 0.1906, 0.8766, 0.62], ["H", "2i", 0.2157, 0.4352, 0.6121], ["H", "2i", 0.199, 0.6364, 0.3887], ["H", "2i", 0.2497, 0.2451, 0.8547], ["H", "2i", 0.3216, 0.3534, 0.0946], ["H", "2i", 0.3683, 0.7211, 0.4257], ["H", "2i", 0.3942, 0.1357, 0.1751], ["H", "2i", 0.4482, 0.526, 0.3592], ["H", "2i", 0.4788, 0.2608, 0.2633], ["H", "2i", 0.4589, 0.4154, 0.8908], ["Si", "1a", 0, 0, 0], ["C", "2i", 0.0422, 0.6837, 0.9101], ["C", "2i", 0.1852, 0.1028, 0.4792], ["C", "2i", 0.1896, 0.2614, 0.4766], ["C", "2i", 0.2018, -0.0028, 0.6166], ["C", "2i", 0.2148, 0.3114, 0.6118], ["C", "2i", 0.2259, 0.0484, 0.752], ["C", "2i", 0.2342, 0.2049, 0.7496], ["C", "2i", 0.289, 0.7474, 0.1935], ["C", "2i", 0.3295, 0.6498, 0.3508], ["C", "2i", 0.3895, 0.8056, 0.9406], ["C", "2i", 0.4101, 0.6985, 0.0819], ["C", "2i", 0.4411, 0.24, 0.1529], ["O", "2i", 0.102, 0.5563, 0.8601], ["O", "2i", 0.1343, 0.8876, 0.1727]], "relaxed_in": "r²SCAN+rVV10", "starting_structure": "a measured one from the Crystallography Open Database"}, "ground_state": {"method": "r²SCAN+rVV10", "program": "dft", "energy_above_hull_meV_per_atom": 201, "magnetic_order": "none"}, "notes_on_the_results": {"notes": ["Every transition is moved up by 0.81 eV, which makes the least direct gap 4.07 eV, as in HSE06. That is also its band gap, to within 0.02 eV.", "The transition across r²SCAN+rVV10's least direct gap, at a point near k = (0.46, 0.32, 0.05), is weak: its Kane energy 2|p|²/m is 0.43 eV, as a mean over polarisations. The first transition at that point whose mean Kane energy is 1 eV or more lies 1.86 eV higher. But absorption is strong just above that gap, so the transition across the least direct gap doesn't describe the edge.", "Some polarisation reaches 1 per μm at 4.07 eV, and at 4.72 eV all of them do, a spread of 0.64 eV. The first polarisation lies at 17° from c and the last at 36° from b, 76° apart. In between, the strongest absorption falls back to 0.08 per μm, at 4.50 eV.", "Up to 11 eV, the mean ε₂, smoothed by 0.1 eV, has peaks of 3.4 at 4.2 eV, 4.9 at 6.1 eV, 1.6 at 7.4 eV and 2.6 at 9.1 eV.", "The remaining notes are on the crystal's structure and ground state.", "Its volume ends 5% smaller than in the measured structure from which it began. The calculation leaves out thermal and zero-point expansion."]}, "run_times": {"this_property": ["HSE06 single point with band energies (57 atoms, 12 k-points, bands at 9 k-points): 34 s on 16 vCPUs (AMD EPYC).", "r²SCAN+rVV10 single point with independent-particle optics (57 atoms, 36 k-points, 18-point k-mesh for the optics, 217 bands, k·p interpolation between the k-points): 56 s on 16 vCPUs (Intel Xeon).", "r²SCAN+rVV10 single point with independent-particle optics (57 atoms, 36 k-points, 1 k-point for the optics, 79 empty bands): 28 s on 16 vCPUs (AMD EPYC).", "Together these used 31 vCPU-minutes."]}}